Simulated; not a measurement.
{"formula": "Sr2CuZn3", "space_group": "Fmmm", "property": "Bader charges", "method": {"name": "r²SCAN, with Bader's analysis of the density", "program": "our DFT code", "known_error": "In our tests on over 100 crystals, our DFT code's and VASP's mean charges of an element differed by 0.01 e in the median, and by about 0.3 e at most, in perchlorates, where our DFT code's match a calculation with all the electrons."}, "notes": ["A Bader charge is not an oxidation state: in a salt it's usually smaller, and in an alloy it also counts how the atoms share the space.", "Our own script averages the atoms' charges, and gives any maximum of the density on a bond between two like atoms of a non-metal or metalloid to those atoms.", "Electrons between the atoms, as in an electride, count as an atom's unless the density has a maximum there."], "values": {"mean_charges_e": {"Sr": 1.35, "Cu": -0.77, "Zn": -0.64}, "mean_basin_volumes_Å3": {"Sr": 20.8, "Cu": 25.5, "Zn": 26.6}}, "structure": {"cell": {"a": 8.771, "b": 8.799, "c": 15.239}, "sites": [["Sr", "8f", 0.25, 0.25, 0.25], ["Sr", "8g", 0.2471, 0, 0], ["Cu", "8i", 0, 0, 0.1668], ["Zn", "8i", 0, 0, 0.3305], ["Zn", "16m", 0, 0.2459, 0.0849]], "relaxed_in": "r²SCAN", "starting_structure": "a calculated one from the Alexandria database"}, "ground_state": {"method": "r²SCAN", "program": "our DFT code", "energy_above_hull_meV_per_atom": 22, "magnetic_order": "none"}, "run_times": {"this_property": ["Our DFT code, r²SCAN single point with Bader charges (12 atoms, 288 k-points): 48 s on 4 vCPUs (AMD EPYC)."]}}